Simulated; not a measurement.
{"formula": "Ba2Pt4Zn3In", "space_group": "P-4m2", "property": "electric field gradients and quadrupole couplings", "method": {"name": "r²SCAN", "program": "dft", "known_error": "These runs use's own PAW data, which differ from the ground state's."}, "notes": ["The gradients are for atoms at rest. Vzz is the tensor's principal value of largest size. A coupling is the size of eQVzz/h, for the isotope's tabulated quadrupole moment Q (Stone, IAEA, INDC(NDS)-0833, 2021). A site's number counts its element's sites in the structure's order.", "Spin–orbit coupling is left out, which can move the gradients at and beside Pt and In. In our tests it moved some heavy elements' by next to nothing, and Bi's in Bi₂Se₃ by over half."], "caution": "Some of these results are doubtful; see the notes after them.", "values": {"sites": {"Ba": {"Vzz_1e21_V_per_m2": -1.19, "asymmetry": 0.35, "isotope": "137Ba", "quadrupole_coupling_size_MHz": 6.8, "highest_NQR_line_MHz": 3.47}, "Pt1": {"Vzz_1e21_V_per_m2": 21.1, "asymmetry": 0.0, "Vzz_axis": "along c"}, "Pt2": {"Vzz_1e21_V_per_m2": 22.2, "asymmetry": 0.0, "Vzz_axis": "along c"}, "Pt3": {"Vzz_1e21_V_per_m2": -17.6, "asymmetry": 0.33, "Vzz_axis": "along c (towards a neighbouring Zn)"}, "Zn1": {"Vzz_1e21_V_per_m2": 1.82, "asymmetry": 0.0, "isotope": "67Zn", "quadrupole_coupling_size_MHz": 5.38, "highest_NQR_line_MHz": 1.61}, "Zn2": {"Vzz_1e21_V_per_m2": -4.75, "asymmetry": 0.02, "isotope": "67Zn", "quadrupole_coupling_size_MHz": 14.0, "highest_NQR_line_MHz": 4.2}, "In": {"Vzz_1e21_V_per_m2": -0.46, "asymmetry": 0.0, "isotope": "115In", "quadrupole_coupling_size_MHz": 8.61, "highest_NQR_line_MHz": 1.43}}}, "structure": {"cell": {"a": 4.443, "c": 10.865}, "sites": [["Ba", "2g", 0, 0.5, 0.236], ["Pt", "1a", 0, 0, 0], ["Pt", "1b", 0.5, 0.5, 0], ["Pt", "2g", 0, 0.5, 0.6394], ["Zn", "1c", 0.5, 0.5, 0.5], ["Zn", "2g", 0, 0.5, 0.8794], ["In", "1d", 0, 0, 0.5]], "relaxed_in": "r²SCAN", "starting_structure": "a calculated one from the Alexandria database"}, "ground_state": {"method": "r²SCAN", "program": "dft", "energy_above_hull_meV_per_atom": 48, "magnetic_order": "none"}, "notes_on_the_results": {"notes": ["By Löwdin's projections in the DFT code, Pt1's d orbitals hold 9.27 electrons, and dxy + dx²−y² − (dxz + dyz)/2 − dz² is −0.08, with z along the axis of Vzz; Pt2's d orbitals hold 9.27 electrons, and dxy + dx²−y² − (dxz + dyz)/2 − dz² is −0.08, with z along the axis of Vzz; Pt3's d orbitals hold 9.24 electrons, and dxy + dx²−y² − (dxz + dyz)/2 − dz² is +0.01, with z along the axis of Vzz. These counts move charge from anions to cations, so they compare only between sites with like neighbours, and to about 0.03 electron. A positive imbalance makes Vzz more positive, but uneven p orbitals, which aren't counted, often outweigh it.", "The gradient at Pt1, Pt2 and Pt3 is what is left of large parts that cancel.", "At Ba, Zn1, Zn2 and In, a coarser mesh of k-points may change the gradient by up to a quarter, or by 0.04 × 10²¹ V/m² where it is small.", "We haven't compared a gradient at Pt1, Pt2 and Pt3 with measurement, so the known error doesn't cover it."]}, "run_times": {"this_property": ["r²SCAN single point with electric field gradients (10 atoms, 1,960 k-points): 73 s on 4 vCPUs (Intel Xeon).", "r²SCAN single point with electric field gradients on a coarser k-mesh as a check (10 atoms, 800 k-points): 39 s on 4 vCPUs (Intel Xeon).", "r²SCAN single point (10 atoms, 384 k-points): 41 s on 4 vCPUs (AMD EPYC).", "Together these used 10 vCPU-minutes."]}}